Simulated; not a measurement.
{"formula": "Zr3NiO", "space_group": "Cmcm", "property": "relaxed structure and formation energy", "method": {"name": "r²SCAN", "program": "dft", "known_error": "On compounds other than oxides and halides in our tests, it missed measured formation enthalpies by 0.06 eV per atom and volumes by 1.6% on average."}, "notes": ["A learned potential took the relaxation's first steps, and DFT finished it. No distortion of lower symmetry was looked for, except any that an order of spins or orbitals brings, so the crystal may be unstable against one.", "The hull is built from a list of measured and predicted phases of these elements, in the same method. Most of those were relaxed by a learned potential and then loosely by DFT, which in a few left the potential's cell as it was.", "In our tests the cohesive energies of 22 transition metals missed by 0.4 eV per atom on average, and a compound carries its elements' errors in proportion.", "The states at the Fermi level are averaged over about 0.1 eV.", "A label such as Zr1 counts that element's sites, in the structure's order.", "The formation energy is relative to ω-Zr (lower in r²SCAN than its usual form), ferromagnetic fcc Ni and O₂ molecules.", "Our list of phases has no other structure of this formula, so none was compared."], "structure": {"cell": {"a": 3.334, "b": 10.944, "c": 8.79}, "sites": [["Zr", "4c", 0, 0.0658, 0.25], ["Zr", "8f", 0, 0.3649, 0.0595], ["Ni", "4c", 0, 0.7558, 0.25], ["O", "4a", 0, 0, 0]], "relaxed_in": "r²SCAN", "before_relaxation": {"source": "a calculated one from the Materials Project", "space_group": "Cmcm", "cell": {"a": 3.347, "b": 10.937, "c": 8.839}, "sites": [["Zr", "4c", 0, 0.0655, 0.25], ["Zr", "8f", 0, 0.365, 0.0596], ["Ni", "4c", 0, 0.7556, 0.25], ["O", "4a", 0, 0, 0]]}}, "values": {"formation_energy_eV_per_atom": -1.398, "energy_above_hull_meV_per_atom": 0, "cohesive_energy_eV_per_atom": 6.31, "band_gap_eV": 0.0, "states_at_fermi_level_per_eV_per_atom": 0.63, "unenhanced_sommerfeld_coefficient_mJ_per_K2_per_mol_of_atoms": 1.48, "density_g_per_cm3": 7.21, "volume_Å3_per_atom": 16.04, "magnetic_order": "none", "dimensions_of_bonding": 3, "is_polar": false, "nearest_neighbours_Å": {"Zr–O": 2.29, "Zr–Ni": 2.65}, "neighbours": {"Zr1": "2 O at 2.31 Å (144° apart), 2 Ni at 2.67 Å and 10 Zr (4 at 3.23, 4 at 3.28 and 2 at 3.33 Å)", "Zr2": "2 O at 2.29 Å (93° apart), 3 Ni (2 at 2.65 and 1 at 3.02 Å) and 10 Zr at 3.14 to 3.35 Å", "Ni": "8 Zr (4 at 2.65, 2 at 2.67 and 2 at 3.02 Å)", "O": "6 Zr (4 at 2.29 and 2 at 2.31 Å) [OZr₆ octahedron, angles 87 to 93°]"}, "shortest_distances_of_other_pairs_Å": {"Ni–Ni": 3.33}, "lowest_mixture_of_other_formulas": [{"formula": "Zr2O", "space_group": "P-31m", "share_of_atoms": 0.6, "formation_energy_eV_per_atom": -1.985, "structure_is_from": "OQMD"}, {"formula": "ZrNi", "space_group": "Cmcm", "share_of_atoms": 0.4, "formation_energy_eV_per_atom": -0.456, "structure_is_from": "the Materials Project"}], "energy_above_that_mixture_meV_per_atom": -25}, "notes_on_the_results": {"notes": ["The relaxed crystal is itself among the listed phases, one from the Materials Project, and the Materials Project or the COD lists a sample in its space group.", "No lower state came from starting with parallel or opposed spins."]}, "run_times": {"relaxation_and_ground_state": ["r²SCAN single point, 7 runs (10 atoms): from 16 s (192 k-points, light settings) to 89 s (192 k-points, spin-polarised, light settings) on 4 vCPUs, summing to 5.1 min.", "r²SCAN single point, 4 runs (20 atoms, 96 k-points, spin-polarised, light settings): 29 to 42 s each on 16 vCPUs (AMD EPYC), summing to 2.4 min.", "r²SCAN relaxation (10 atoms, 288 k-points, 7 steps): 37 s on 16 vCPUs (AMD EPYC).", "r²SCAN single point with band energies (10 atoms, 288 k-points, bands at 238 k-points): 18 s on 16 vCPUs (AMD EPYC).", "Together these used 73 vCPU-minutes."]}}